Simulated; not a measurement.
{"formula": "Rb3BiCd2O6", "space_group": "C2/m", "property": "electric field gradients and quadrupole couplings", "method": {"name": "r²SCAN", "program": "dft", "known_error": "In our tests on 74 crystals, 83 quadrupole couplings of various elements lay typically 10% from the measured ones, and within 25% four times in five, though small ones can be far off."}, "notes": ["The gradients are for atoms at rest. Vzz is the tensor's principal value of largest size. A coupling is the size of eQVzz/h, for the isotope's tabulated quadrupole moment Q (Stone, IAEA, INDC(NDS)-0833, 2021, and for Bi arXiv:2503.19488). A site's number counts its element's sites in the structure's order. The gradients are calculated with harder PAW data than usual, which can change the gradients at elements other than Bi by about a tenth.", "Spin–orbit coupling is left out, which can move the gradients at and beside Bi. In our tests it moved some heavy elements' by next to nothing, and Bi's in Bi₂Se₃ by over half.", "The remaining notes are on the crystal's structure and ground state.", "The gap of an oxide of Zn, Cd, In or tetravalent Sn in r²SCAN is often half the real one."], "values": {"sites": {"Rb1": {"Vzz_1e21_V_per_m2": -14.3, "asymmetry": 0.03, "isotope": "87Rb", "quadrupole_coupling_size_MHz": 46.1, "highest_NQR_line_MHz": 23.0}, "Rb2": {"Vzz_1e21_V_per_m2": -12.9, "asymmetry": 0.08, "isotope": "87Rb", "quadrupole_coupling_size_MHz": 41.7, "highest_NQR_line_MHz": 20.9}, "Bi": {"Vzz_1e21_V_per_m2": 7.17, "asymmetry": 0.03, "Vzz_axis": "at 57° to its shortest bond (to O)", "isotope": "209Bi", "quadrupole_coupling_size_MHz": 73.2, "highest_NQR_line_MHz": 12.2}, "Cd": {"Vzz_1e21_V_per_m2": 7.75, "asymmetry": 0.21}, "O1": {"Vzz_1e21_V_per_m2": 8.24, "asymmetry": 0.14, "isotope": "17O", "quadrupole_coupling_size_MHz": 5.1, "highest_NQR_line_MHz": 1.52}, "O2": {"Vzz_1e21_V_per_m2": 8.24, "asymmetry": 0.21, "isotope": "17O", "quadrupole_coupling_size_MHz": 5.1, "highest_NQR_line_MHz": 1.52}}}, "structure": {"cell": {"a": 5.947, "b": 10.321, "c": 6.687, "beta": 107.04}, "sites": [["Rb", "2a", 0, 0, 0], ["Rb", "4g", 0, 0.3252, 0], ["Bi", "2d", 0, 0.5, 0.5], ["Cd", "4h", 0, 0.1661, 0.5], ["O", "4i", 0.2581, 0, 0.6851], ["O", "8j", 0.2135, 0.3478, 0.6797]], "relaxed_in": "r²SCAN", "starting_structure": "a calculated one from the Alexandria database"}, "ground_state": {"method": "r²SCAN", "program": "dft", "energy_above_hull_meV_per_atom": 0, "magnetic_order": "none"}, "notes_on_the_results": {"notes": ["By Löwdin's projections, Bi's p orbital along the axis of Vzz holds 0.61 electrons, and the two across it 0.60 each on average. These counts move charge from anions to cations, so they compare only between sites with like neighbours, and to about 0.03 electron. In our tests an imbalance of under 0.2 electron followed the gradient poorly."]}, "run_times": {"this_property": ["r²SCAN single point with electric field gradients (12 atoms, 200 k-points, 800 eV cutoff): 54 s on 4 vCPUs (Intel Xeon).", "r²SCAN single point (12 atoms, 200 k-points): 32 s on 4 vCPUs (Intel Xeon).", "Together these used 5.7 vCPU-minutes."]}}